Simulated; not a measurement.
{"formula": "Rb4U3SnO12", "space_group": "Im-3m", "property": "spin–orbit splittings at the band edges", "method": {"name": "r²SCAN with spin–orbit coupling", "program": "dft", "known_error": "In our tests on 11 semiconductors with no atom heavier than tellurium, r²SCAN's split-off energies were typically 5% under the measured ones (in Carrier and Wei, arXiv:cond-mat/0403409), while its gaps are usually too narrow, and its spin splittings have had only one test against measurement (Sakano et al., arXiv:1205.3005)."}, "notes": ["The bands, and so the gap, were made self-consistent with spin–orbit coupling, with no atom moved.", "The crystal has an inversion, which with time reversal keeps every level twofold, so no band's spins are split.", "The remaining notes are on the crystal's structure and ground state.", "Where empty 5f levels set the gap, that in r²SCAN can be far narrower than a hybrid functional's, and we haven't tested it against measurement.", "With spin–orbit coupling a gap in r²SCAN is usually too narrow, so it needn't be nearer the real one than the gap without."], "values": {"r²SCAN_gap_without_the_coupling_eV": 1.18, "r²SCAN_gap_with_the_coupling_eV": 1.0, "valence_top_at": "H", "conduction_bottom_at": "H", "valence_spin_splitting_meV": 0, "valence_spin_splitting_coefficient_α_eV_Å": 0, "conduction_spin_splitting_meV": 0, "conduction_spin_splitting_coefficient_α_eV_Å": 0}, "structure": {"cell": {"a": 8.737}, "sites": [["Rb", "8c", 0.25, 0.25, 0.25], ["U", "6b", 0, 0.5, 0.5], ["Sn", "2a", 0, 0, 0], ["O", "12d", 0.25, 0, 0.5], ["O", "12e", 0.2774, 0, 0]], "relaxed_in": "r²SCAN", "starting_structure": "a calculated one from the Alexandria database"}, "ground_state": {"method": "r²SCAN", "program": "dft", "energy_above_hull_meV_per_atom": 79, "magnetic_order": "none"}, "notes_on_the_results": {"notes": ["Without the coupling, neither edge is a threefold level that lies clear of the other bands, so no split-off energy is given."]}, "run_times": {"this_property": ["r²SCAN+SOC single point with band energies (20 atoms, 3×3×3 k-mesh, with a search for the band edges over many further k-points): 12 s on 16 vCPUs (Intel Xeon)."]}}